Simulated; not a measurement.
{"formula": "GaAlN2", "space_group": "P3m1", "property": "electronic permittivity and Born charges", "method": {"name": "HSE06 perturbation theory, with the ions held, on the structure from r²SCAN", "program": "dft", "known_error": "In our tests of HSE06 on 19 crystals without moments, the electronic permittivity was typically 2% from the measured one, and at worst 35% too low."}, "notes": ["The indices and the reflectance, at normal incidence, hold well below the gap and above the vibrations, and the polarisability is by Clausius and Mossotti's relation. A single permittivity is a mean over directions, and the single index and the reflectance follow from the mean electronic permittivity. The principal indices are listed lowest first, and the birefringence is their spread.", "Tensors have x along a and y in the plane of a and b, and a Born tensor is that of the atom at its site's listed position, with a row for each direction of the field. An element's sites are numbered in the structure's order.", "The structure's stability wasn't tested in HSE06.", "The remaining notes are on the crystal's structure and ground state.", "The gap in r²SCAN is typically 20 to 30% too narrow, by our tests."], "values": {"electronic_permittivity": 4.61, "refractive_index": 2.15, "principal_refractive_indices": [2.135, 2.135, 2.169], "birefringence": 0.033, "reflectance_below_the_gap": 0.133, "electronic_polarisability_Å3_per_formula_unit": 5.68, "electronic_permittivity_tensor": [[4.56, 0, 0], [0, 4.56, 0], [0, 0, 4.7]], "born_charges_e": [{"site": "Ga", "mean": 2.63, "tensor": [[2.64, 0, 0], [0, 2.64, 0], [0, 0, 2.61]]}, {"site": "Al", "mean": 2.63, "tensor": [[2.53, 0, 0], [0, 2.53, 0], [0, 0, 2.83]]}, {"site": "N1", "mean": -2.58, "tensor": [[-2.5, 0, 0], [0, -2.5, 0], [0, 0, -2.73]]}, {"site": "N2", "mean": -2.68, "tensor": [[-2.67, 0, 0], [0, -2.67, 0], [0, 0, -2.71]]}]}, "measured": ["Measured on Al0.5Ga0.5N (alloy, P63mc): electronic permittivity 4.4 (film, in the basal plane, infrared ellipsometry)."], "structure": {"cell": {"a": 3.143, "c": 5.093}, "sites": [["Ga", "1a", 0, 0, 0], ["Al", "1b", "1/3", "2/3", 0.498], ["N", "1a", 0, 0, 0.3852], ["N", "1b", "1/3", "2/3", 0.8698]], "relaxed_in": "r²SCAN", "starting_structure": "a calculated one from the Materials Project"}, "ground_state": {"method": "r²SCAN", "program": "dft", "energy_above_hull_meV_per_atom": 8, "magnetic_order": "none"}, "run_times": {"this_property": ["HSE06 single point (4 atoms, 75 k-points): 4 s on 16 vCPUs (Intel Xeon).", "HSE06 DFPT permittivity and Born charges with their ground state (4 atoms, 75 k-points, 600-point k-mesh for the field's response in a reduced basis, 48-point k-mesh for the exact exchange in that response): 1.9 min on 16 vCPUs (Intel Xeon).", "Together these used 32 vCPU-minutes."]}}